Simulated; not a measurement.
{"formula": "AgInTe2", "space_group": "I-42d", "property": "point defect", "of": {"defect": "interstitial H"}, "method": {"name": "r²SCAN+rVV10 supercell at one k-point, searched from several starting structures in PBEsol, corrected for its size, and set against HSE06's band edges", "program": "VASP 6.6.1, with our DFT code for the band edges and the permittivity, and pydefect 0.10.1 for the correction", "known_error": "Hydrogen's levels were 0.07 eV from measured ones on average in eight semiconductors; formation energies were 0.5 eV off for Schottky and Frenkel pairs, nearly all in halides, and a like calculation of neutral oxygen vacancies was 0.8 eV off."}, "notes": ["Charges from +1 to −1 were calculated, in a supercell of 48 atoms whose images lie 12.1 Å apart. There, at one mean-value k-point, away from Γ, VASP relaxed eleven defect structures with PBEsol, and then, with r²SCAN+rVV10, the best at each charge that the defect held. A relaxation stops, often at its first step in the second functional, once it is predicted to gain under 4 meV more in the first or 8 meV in the second, and that gain is counted. One that runs out of steps may have up to 50 meV left. The size correction (after Kumagai and Oba) uses a static permittivity of 11.9 to 12.6 by axis.", "H₂ is taken as no richer than at 1000 K and 1 bar, and all else is at 0 K.", "Only its likeliest places were calculated, so a lower one may have been missed. Only the nearest neighbours are listed, so longer bonds may be left out.", "The remaining notes are on the crystal's structure and ground state.", "r²SCAN+rVV10 puts Cu's and Ag's filled d levels too high, so such a compound's gap is typically 0.6 to 1.1 eV too narrow, and can close.", "With spin–orbit coupling a gap in r²SCAN+rVV10 is usually too narrow, so it needn't be nearer the real one than the gap without."], "values": {"host_band_gap_eV": 0.99, "stable_charges": [1, -1], "transition_levels": [{"charges": "+1/-1", "above_valence_band_eV": 0.75, "below_conduction_band_eV": 0.24}], "formation_energy_with_fermi_level_at_valence_band_top_eV": {"+1": 1.19, "-1": 2.69}, "formation_energy_with_fermi_level_in_mid_gap_eV": 1.69, "growth_for_these_energies": {"favours_the_defect": "most", "chemical_potentials_from_elements_at_0_K_eV": {"H": -0.71}, "in_equilibrium_with": ["H₂ gas at 1000 K and 1 bar"]}}, "structure": {"cell": {"a": 6.476, "c": 12.758}, "sites": [["Ag", "4a", 0, 0, 0], ["In", "4b", 0, 0, 0.5], ["Te", "8d", 0.2457, 0.25, 0.125]], "relaxed_in": "r²SCAN+rVV10", "starting_structure": "a measured one from the Crystallography Open Database"}, "ground_state": {"method": "r²SCAN+rVV10", "program": "our DFT code", "energy_above_hull_meV_per_atom": 0, "magnetic_order": "none"}, "notes_on_the_results": {"notes": ["Aligned by the mean electrostatic potential, HSE06's valence-band top lies 0.27 eV below r²SCAN+rVV10's, and its conduction-band bottom 0.18 eV above r²SCAN+rVV10's, whose gap is 0.54 eV with the supercell's settings. These values leave out spin–orbit coupling, which narrows the ground state's gap by 0.19 eV. Unless it is said below, a deep level stays put while those edges move, so its depth changes by that edge's shift.", "The level (+1/−1) takes more than one electron at once (negative U), and there the charge 0 lies 0.23 eV higher by a hydrogen-like estimate.", "At a charge of +1, it has 1 Te at 1.75 Å and 1 Ag at 1.96 Å. At a charge of −1, it has 2 In at 1.93 to 1.99 Å."]}, "run_times": {"this_property": ["Our DFT code, r²SCAN single point, 2 runs (8 atoms): 7 s (32 k-points) and 9 s (147 k-points) on 4 vCPUs (Intel Xeon 6975P-C).", "Our DFT code, r²SCAN single point with band energies, 3 runs (8 atoms): from 8 s (5×5×5 k-mesh, bands at 3 k-points) to 17 s (5×5×5 k-mesh, bands at 61 k-points) on 4 vCPUs, summing to 37 s.", "Our DFT code, HSE06 single point, 2 runs (8 atoms, 75 k-points): 43 to 45 s each on 16 vCPUs (AMD EPYC).", "Our DFT code, r²SCAN DFPT Γ-point phonons, permittivity and Born charges with their ground state (8 atoms, 147 k-points, 147-point k-mesh for the density and further k-points of its own for the field's response): 68 s on 16 vCPUs (AMD EPYC).", "pydefect, finite-size charge corrections, 15 runs: 2 to 3 s each on 4 vCPUs, summing to 37 s.", "Its runs, timed or not, include those on the perfect crystal, and any on an element, but not those behind its hull of competing phases."]}}